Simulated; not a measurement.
{"formula": "Al2TiO5", "space_group": "Cmcm", "property": "point defect", "of": {"defect": "Ga on Ti's site"}, "method": {"name": "HSE06 supercell at one k-point, with the atoms held where r²SCAN left them after a search in PBEsol, and corrected for its size", "program": "VASP 6.6.1, with our DFT code for the band gap and the permittivities, and pydefect 0.10.1 for the correction", "known_error": "Only two deep acceptors' levels were checked, which were 0.06 and 0.13 eV deeper than measured; it binds localised holes less deeply than our study in r²SCAN, by up to 2 eV in the widest gaps."}, "notes": ["Charges from +3 to −1 were calculated, in a supercell of 96 atoms whose images lie 10.0 Å apart. There, at one mean-value k-point, away from Γ, VASP relaxed twelve defect structures with PBEsol, and then, with r²SCAN, the best at each charge that the defect held. A relaxation stops, often at its first step in the second functional, once it is predicted to gain under 4 meV more in the first or 8 meV in the second, and that gain is counted. One that runs out of steps may have up to 50 meV left. The size correction (after Kumagai and Oba) uses a static permittivity of 9 to 24 by axis.", "This Ga has no valence electron left to give once the defect's charge is −1, so at +1 the further holes are on the host's atoms, some of which may have formed a new bond. Only the nearest neighbours are listed, so longer bonds may be left out.", "In such a compound of Ti, HSE06's gap may be too wide as well as too narrow, and the levels' depths err with it.", "The remaining notes are on the crystal's structure and ground state.", "In a wide-gap oxide of Ti, V, Nb, Ta, Mo or W, the gap in r²SCAN is typically 0 to 15% below the measured edge of absorption, by our tests."], "caution": "Some of these results are doubtful; see the notes after them.", "structure": {"cell": {"a": 3.592, "b": 9.347, "c": 9.671}, "sites": [["Al", "8f", 0, 0.1405, 0.0557], ["Ti", "4c", 0, 0.8159, 0.25], ["O", "4c", 0, 0.2359, 0.25], ["O", "8f", 0, 0.0445, 0.617], ["O", "8f", 0, 0.3125, 0.5665]], "relaxed_in": "r²SCAN", "starting_structure": "a calculated one from the Materials Project"}, "values": {"host_band_gap_eV": 4.75, "stable_charges": [1, -1], "further_charges_may_be_stable": true, "transition_levels": [{"charges": "+1/-1", "above_valence_band_eV": 1.16, "below_conduction_band_eV": 3.59}]}, "ground_state": {"method": "r²SCAN", "program": "our DFT code", "energy_above_hull_meV_per_atom": 23, "magnetic_order": "none"}, "notes_on_the_results": {"notes": ["VASP then ran HSE06 on four of the defect's structures and on the perfect cell, with the atoms held. Those are the states that were stable in r²SCAN or might become so, and the hybrid hasn't tested any other charge. The valence-band top is the perfect cell's highest level, moved by r²SCAN's step from its k-point to the true top, and the gap of 4.8 eV is HSE06's by our DFT code.", "A charge of +2 isn't counted, since in r²SCAN the last carrier at +2 lies on the host, and is repelled by the defect.", "As the Fermi level rises through the gap, the defect's charge seems to go from +2 to +1, then −1. (+2/+1) isn't settled, and came out 0.82 eV above the valence-band top and 3.93 eV below the conduction-band bottom. (+1/−1) lies 1.16 eV above the valence-band top and 3.59 eV below the conduction-band bottom. It takes more than one electron at once (negative U), and there the charge 0 lies 0.47 eV higher.", "Counting from the valence-band top, the study from r²SCAN's energies, in the same gap, has (+2/+1) at 0.75 eV; (+1/0) unsettled at 0.83 eV; (0/−1) at 1.34 eV. That study's energy at a charge of 0 isn't plain r²SCAN's, whose self-interaction tends to spread a carrier. The trapped hole's energy is taken from its orbital, as calculated in the same structure without that carrier. Not all of that study's levels are settled.", "At a charge of −1, it has 6 O at 1.84 to 2.18 Å, where Ti had 6 O at 1.83 to 2.14 Å. At a charge of +1, it has 6 O at 1.90 to 1.97 Å, where Ti had 6 O at 1.83 to 2.14 Å, and lies 0.3 Å off the site. At a charge of +2, with one unpaired electron and 93% of the atoms' spin on two O, it has 6 O at 1.86 to 2.16 Å, where Ti had 6 O at 1.83 to 2.14 Å, and lies 0.5 Å off the site.", "At a charge of +2, HSE06 leaves a force of 1.5 eV/Å, net of any in the perfect cell, on an atom, so that state might gain up to some tenths of an eV by relaxing. With self-interaction taken out, the study in r²SCAN traps a hole 1.34 eV from the valence-band top, at a charge of 0. Methods can differ by half an eV or more on such a carrier, even on one structure."]}, "run_times": {"this_property": ["Our DFT code, r²SCAN single point (16 atoms, 80 k-points): 15 s on 4 vCPUs (Intel Xeon Platinum 8259CL).", "Our DFT code, HSE06 single point with band energies (16 atoms, 48 k-points, bands at 3 k-points): 32 s on 16 vCPUs (AMD EPYC).", "Our DFT code, r²SCAN single point with band energies (16 atoms, 108 k-points, bands at 4 k-points): 4 s on 4 vCPUs (AMD EPYC).", "Our DFT code, r²SCAN DFPT Γ-point phonons, permittivity and Born charges with their ground state (16 atoms, 80 k-points, further k-points of its own for the field's response): 14 s on 16 vCPUs (AMD EPYC).", "pydefect, finite-size charge corrections, 22 runs: 2 to 4 s each on 4 vCPUs, summing to 53 s.", "Its runs, timed or not, include those on the perfect crystal, and the semilocal search for the defect's structures."]}}